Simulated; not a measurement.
{"subject": "A step of wet etching: the Si–C bond of Si(OH)F₂–CH₂SiH₃, attacked in water by two HF, with 3 further water molecules", "context": "The cluster is a free molecule that stands for one site of SiC or SiCO, with no lattice to hold it. The etchant is met in concentrated HF. Clusters and etchants are crossed systematically, so this needn't be a workable etch, and one step's rate isn't a film's etch rate.", "cluster_smiles": "O[Si:1](F)(F)[CH2:2][SiH3]", "etchant_smiles": "[FH:3].F", "numbered_atoms": "1 is the centre, 2 leaves it, and 3 or an atom like it attacks. Protons on N, O, S and halogens are free to move, so the names are of the starting forms.", "total_charge": 0, "method": {"search": "A learned potential (OrbMol-v2), with a correction for the solvent that we fitted to DFT, searched at random for the complexes, intermediates and saddles, with protons passing directly or by way of the other molecules. It kept only paths on which the named etchant breaks the named bond, though a water may bind the centre too, and which leave the cluster's other bonds whole. So an attack by another of the molecules, on another bond or on a capping group may be faster. Most of that search ran on a quicker network that we taught to copy the potential, which then refined the lowest. All structures are closed shells, so no path by way of radicals, or of the solid's own electrons and holes, was searched.", "structures_and_vibrations": "B3LYP-D4 in PySCF, in a C-PCM continuum of water with SMD's radii (but at least 2 Å for metals), then converged the lowest candidates, followed each saddle downhill to both its ends by relaxations in short steps, and gave the vibrations, by differences of its forces. Its basis is def2-SVP on H to F, and def2-TZVP on heavier atoms without the main groups' f functions, with diffuse functions on N, chalcogens and halogens. Every structure, vibration and energy here is from DFT or beyond. ", "energies": "Final energies are single points by PySCF, in the def2-TZVPD basis with density fitting, in SMD's continuum of water at 25 °C, with SMD18's radii for Br and I and at least 2 Å for each metal. Elements past Kr have def2's scalar-relativistic core potentials, and there is no other relativity, no spin–orbit coupling and no counterpoise correction. The second continuum is C-PCM, with 1.2 times the van der Waals radii (1.32 Å for H, and at least 2.4 Å for metals) and no surface tensions. The values in a vacuum are on the same structures. There most ions with two or more negative charges don't bind their last electrons, which only the basis holds in. CCSD(T) is a composite estimate of its basis limit in a vacuum, with ωB97M-V's solvation energy added: Hartree–Fock in quadruple zeta, MP2's correlation extrapolated from triple and quadruple zeta (both by PySCF), and Psi4's DLPNO-CCSD(T) less its local MP2 in triple zeta, with its normal cut-offs, but for a tight one on pairs and looser ones on triples. The bases are jun-cc-pV(n+d)Z for H, B to F and Al to Cl, cc-pwCVnZ for the d block, and aug-cc-pwCVnZ less its highest diffuse shell for the heavier p block, with core potentials from Cu on. The d block's outer cores and the heavier p block's d shells are correlated, and other cores are frozen. On 14 small reactions of ours, the local approximation was 0.014 eV (0.6% of their mean size) from canonical CCSD(T) on average, and at most 0.04 eV (3%), and bound every complex a little too weakly.", "charges_and_bond_orders": "Charges, Wiberg's bond orders (both in intrinsic atomic orbitals) and frontier levels are ωB97M-V's in SMD. Atoms are numbered by their lines in that point's own structure, and angles are in degrees.", "free_energies": "A free energy adds to each method's energy the zero-point and thermal terms of a rigid rotor and harmonic oscillator, with Grimme's free-rotor entropy for soft modes, at 1 mol/L. Each state is the lowest arrangement that was found for it, with no symmetry number or entropy of conformers, so values are for one bond. Changes of conformer and of hydrogen bonds, the moves of protons away from an intermediate's centre or within the reactants' and products' complexes, and a metal's uptake of water are all taken to be fast.", "barriers_and_rates": "The barrier is the largest rise in free energy along the path, from the separate reactants, their complex, or any intermediate that is reached before that rise's top. B3LYP-D4, with estimated thermal terms, judges which minima off the path are so reached. But where such a minimum seemed deep enough to raise the barrier, and its way in lay within about 30 kJ/mol of that top, ωB97M-V at 25 °C settles it for all methods. Every method's barrier is along the path that is lowest by ωB97M-V, which needn't be its own lowest. Rates are Eyring's, with no tunnelling or recrossing. The continuum is that of pure water at 25 °C at every temperature, which is a rough stand-in for a hot or concentrated bath, and its own entropy is counted in the energy. Bringing molecules together costs a gas's entropy here, so a barrier from the separate reactants probably grows too fast with temperature, by roughly 15 kJ/mol in 100 K, and these rates give no reliable activation energy."}, "known_errors": "These calculations missed their check against measurements, in every method. On 31 measured rates of molecules in water, ωB97M-V's barriers are 13 kJ/mol (17%) off on average, which is over a hundredfold in rate. It orders 49 of 53 clearly different pairs of molecules' rates rightly, but its differences are about as far off as the measured ones are large. Against 19 etch rates of Si, Ge and their compounds, each taken as one site's barrier, it's 27 kJ/mol (30%) off, and orders only 16 of 21 clear pairs rightly, so it doesn't predict selectivities. Its 22 activation energies are 30 kJ/mol (51%) too low on average. No molecule tested an oxidation, fluoride's attack on Si, or any bond of Si or Ge but Si–O, and nothing tested HfO₂, ZrO₂, a low-k film or any III–V compound but AlN. In our own tests, three new searches in place of the one, with an earlier and less thorough way of following them up, moved 102 barriers by 4 kJ/mol (6%) on average, 13 of them by over 10, and by at most 26. Converging and vibrating the structures again in a triple-zeta basis on every atom moved 21 smaller cases' barriers by 1.2 kJ/mol (1.4%) on average, and by at most 4. The forces leave out the grid's response. Adding it, on a finer grid, moved 34 structures' free energies by 0.3 kJ/mol on average (0.4% of a typical barrier), and by at most 3.", "separate_reactants": {"about": "The zero of every level is the cluster alone at 1 mol/L, and the etchant together with its waters at 1 mol/L, each in the continuum. That leaves out the coming together of HF and HF from a dilute bath, whose free energy is +4 kJ/mol by ωB97M-V at 1 mol/L, from three waters round each.", "cluster": {"centre": "Si2", "centre's_charge": 1.97, "centre's_neighbours": [{"atoms": "Si2–C5", "group": "CH₂(Si), which leaves", "length_ang": 1.821, "bond_order": 0.82, "charge": -1.16}, {"atoms": "Si2–O1", "group": "OH", "length_ang": 1.62, "bond_order": 0.81, "charge": -0.9, "hydrogen_bonds_accepted": 0, "angle_from_the_leaving_atom": 112}, {"atoms": "Si2–F3", "group": "F", "length_ang": 1.612, "bond_order": 0.63, "charge": -0.58, "hydrogen_bonds_accepted": 0, "angle_from_the_leaving_atom": 111}, {"atoms": "Si2–F4", "group": "F", "length_ang": 1.612, "bond_order": 0.63, "charge": -0.58, "hydrogen_bonds_accepted": 0, "angle_from_the_leaving_atom": 111}], "highest_filled_eV": -11.476, "lowest_empty_eV": 0.779}, "etchant_with_its_waters": {"molecules": "2 HF + 3 H₂O", "highest_filled_eV": -11.835}}, "mechanism": "associative: the centre takes a new group, and the bond breaks afterwards", "lowest_path_found": [{"point": "the reactants' complex", "molecules": "Si₂CH₆OF₂ + HF₂⁻ + H₃O⁺ + 2 H₂O", "free_energy_at_25_C_kJ_per_mol": {"ωB97M-V": 30.6, "PBE0-D3(BJ)": 24.0, "r²SCAN-D4": 22.3, "LC-ωPBE-D3(BJ)": 28.7, "CCSD(T)": 36.5, "ωB97M-V in C-PCM": 36.4}, "energy_without_thermal_terms_by_ωB97M-V_kJ_per_mol": -26.5, "centre": "Si2", "centre's_charge": 1.96, "centre's_neighbours": [{"atoms": "Si2–C5", "group": "CH₂(Si), which leaves", "length_ang": 1.821, "bond_order": 0.82, "charge": -1.16}, {"atoms": "Si2–O1", "group": "OH", "length_ang": 1.613, "bond_order": 0.81, "charge": -0.9, "hydrogen_bonds_accepted": 1, "angle_from_the_leaving_atom": 112}, {"atoms": "Si2–F3", "group": "F", "length_ang": 1.621, "bond_order": 0.62, "charge": -0.57, "hydrogen_bonds_accepted": 1, "angle_from_the_leaving_atom": 111}, {"atoms": "Si2–F4", "group": "F", "length_ang": 1.61, "bond_order": 0.64, "charge": -0.58, "hydrogen_bonds_accepted": 0, "angle_from_the_leaving_atom": 111}]}, {"point": "saddle 1", "what": "Between the two ends of its descents, Si2–F7 forms, H18 moves from F7 to O11, H19 moves from F8 to O10, H23 moves from O10 to O1 and H24 moves from O11 to F8.", "unstable_mode_per_cm": "234i", "that_mode_mostly_changes": ["F7–H18", "Si2–F7", "O11–H18"], "free_energy_at_25_C_kJ_per_mol": {"ωB97M-V": 44.7, "PBE0-D3(BJ)": 49.5, "r²SCAN-D4": 38.7, "LC-ωPBE-D3(BJ)": 48.9, "CCSD(T)": 54.4, "ωB97M-V in C-PCM": 52.6}, "energy_without_thermal_terms_by_ωB97M-V_kJ_per_mol": -7.1, "centre": "Si2", "centre's_charge": 1.9, "centre's_neighbours": [{"atoms": "Si2–C5", "group": "CH₂(Si), which leaves", "length_ang": 1.845, "bond_order": 0.79, "charge": -1.13}, {"atoms": "Si2–O1", "group": "OH", "length_ang": 1.643, "bond_order": 0.76, "charge": -0.88, "hydrogen_bonds_accepted": 1, "angle_from_the_leaving_atom": 124}, {"atoms": "Si2–F3", "group": "F", "length_ang": 1.658, "bond_order": 0.56, "charge": -0.63, "hydrogen_bonds_accepted": 0, "angle_from_the_leaving_atom": 100}, {"atoms": "Si2–F4", "group": "F", "length_ang": 1.628, "bond_order": 0.61, "charge": -0.59, "hydrogen_bonds_accepted": 0, "angle_from_the_leaving_atom": 118}, {"atoms": "Si2–F7", "group": "F", "length_ang": 2.134, "bond_order": 0.23, "charge": -0.58, "hydrogen_bonds_accepted": 1, "angle_from_the_leaving_atom": 84}], "other_changing_bonds": [{"atoms": "F7–H18", "length_ang": 1.183, "bond_order": 0.37}, {"atoms": "F8–H19", "length_ang": 1.056, "bond_order": 0.5}, {"atoms": "O10–H19", "length_ang": 1.327, "bond_order": 0.32}, {"atoms": "O11–H18", "length_ang": 1.166, "bond_order": 0.46}], "other_imaginary_modes_counted_as_real_per_cm": ["52i"]}, {"point": "intermediate 1", "what": "an adduct", "molecules": "Si₂CH₇OF₃ + HF + 3 H₂O", "free_energy_at_25_C_kJ_per_mol": {"ωB97M-V": 21.9, "PBE0-D3(BJ)": 27.8, "r²SCAN-D4": 22.0, "LC-ωPBE-D3(BJ)": 27.8, "CCSD(T)": 23.7, "ωB97M-V in C-PCM": 28.0}, "energy_without_thermal_terms_by_ωB97M-V_kJ_per_mol": -43.4, "centre": "Si2", "centre's_charge": 1.93, "centre's_neighbours": [{"atoms": "Si2–C5", "group": "CH₂(Si), which leaves", "length_ang": 1.851, "bond_order": 0.78, "charge": -1.13}, {"atoms": "Si2–O1", "group": "OH₂", "length_ang": 1.908, "bond_order": 0.4, "charge": -0.72, "hydrogen_bonds_accepted": 0, "angle_from_the_leaving_atom": 90}, {"atoms": "Si2–F3", "group": "F", "length_ang": 1.645, "bond_order": 0.59, "charge": -0.57, "hydrogen_bonds_accepted": 1, "angle_from_the_leaving_atom": 121}, {"atoms": "Si2–F4", "group": "F", "length_ang": 1.634, "bond_order": 0.6, "charge": -0.59, "hydrogen_bonds_accepted": 0, "angle_from_the_leaving_atom": 124}, {"atoms": "Si2–F8", "group": "F", "length_ang": 1.68, "bond_order": 0.54, "charge": -0.64, "hydrogen_bonds_accepted": 0, "angle_from_the_leaving_atom": 96}]}, {"point": "saddle 2", "what": "Between the two ends of its descents, Si2–F7 forms and H24 moves from F7 to O11.", "unstable_mode_per_cm": "223i", "that_mode_mostly_changes": ["O11–H24", "F7–H24", "Si2–F7"], "free_energy_at_25_C_kJ_per_mol": {"ωB97M-V": 47.2, "PBE0-D3(BJ)": 63.4, "r²SCAN-D4": 47.4, "LC-ωPBE-D3(BJ)": 56.4, "CCSD(T)": 58.3, "ωB97M-V in C-PCM": 57.9}, "energy_without_thermal_terms_by_ωB97M-V_kJ_per_mol": -17.5, "centre": "Si2", "centre's_charge": 1.9, "centre's_neighbours": [{"atoms": "Si2–C5", "group": "CH₂(Si), which leaves", "length_ang": 1.887, "bond_order": 0.71, "charge": -1.13}, {"atoms": "Si2–O1", "group": "OH₂", "length_ang": 1.877, "bond_order": 0.41, "charge": -0.69, "hydrogen_bonds_accepted": 0, "angle_from_the_leaving_atom": 98}, {"atoms": "Si2–F3", "group": "F", "length_ang": 1.682, "bond_order": 0.53, "charge": -0.64, "hydrogen_bonds_accepted": 0, "angle_from_the_leaving_atom": 98}, {"atoms": "Si2–F4", "group": "F", "length_ang": 1.677, "bond_order": 0.53, "charge": -0.64, "hydrogen_bonds_accepted": 0, "angle_from_the_leaving_atom": 99}, {"atoms": "Si2–F7", "group": "F", "length_ang": 2.11, "bond_order": 0.25, "charge": -0.54, "hydrogen_bonds_accepted": 1, "angle_from_the_leaving_atom": 179}, {"atoms": "Si2–F8", "group": "F", "length_ang": 1.676, "bond_order": 0.55, "charge": -0.63, "hydrogen_bonds_accepted": 0, "angle_from_the_leaving_atom": 99}], "other_changing_bonds": [{"atoms": "F7–H24", "length_ang": 1.141, "bond_order": 0.41}, {"atoms": "O11–H24", "length_ang": 1.208, "bond_order": 0.41}]}, {"point": "intermediate 2", "what": "an adduct", "molecules": "Si₂CH₇OF₄⁻ + H₃O⁺ + 2 H₂O", "free_energy_at_25_C_kJ_per_mol": {"ωB97M-V": 31.4, "PBE0-D3(BJ)": 48.3, "r²SCAN-D4": 32.5, "LC-ωPBE-D3(BJ)": 44.1, "CCSD(T)": 41.5, "ωB97M-V in C-PCM": 49.4}, "energy_without_thermal_terms_by_ωB97M-V_kJ_per_mol": -46.9, "centre": "Si2", "centre's_charge": 1.89, "centre's_neighbours": [{"atoms": "Si2–C5", "group": "CH₂(Si), which leaves", "length_ang": 1.897, "bond_order": 0.71, "charge": -1.12}, {"atoms": "Si2–O1", "group": "OH₂", "length_ang": 2.06, "bond_order": 0.32, "charge": -0.68, "hydrogen_bonds_accepted": 0, "angle_from_the_leaving_atom": 179}, {"atoms": "Si2–F3", "group": "F", "length_ang": 1.695, "bond_order": 0.52, "charge": -0.64, "hydrogen_bonds_accepted": 0, "angle_from_the_leaving_atom": 98}, {"atoms": "Si2–F4", "group": "F", "length_ang": 1.691, "bond_order": 0.52, "charge": -0.65, "hydrogen_bonds_accepted": 0, "angle_from_the_leaving_atom": 97}, {"atoms": "Si2–F7", "group": "F", "length_ang": 1.756, "bond_order": 0.45, "charge": -0.6, "hydrogen_bonds_accepted": 1, "angle_from_the_leaving_atom": 95}, {"atoms": "Si2–F8", "group": "F", "length_ang": 1.722, "bond_order": 0.48, "charge": -0.61, "hydrogen_bonds_accepted": 1, "angle_from_the_leaving_atom": 99}]}, {"point": "saddle 3", "what": "Between the two ends of its descents, Si2–C5 breaks, H19 moves from O1 to O10, H21 moves from O9 to C5 and H25 moves from O11 to O9.", "unstable_mode_per_cm": "1233i", "that_mode_mostly_changes": ["O9–H21", "C5–H21"], "free_energy_at_25_C_kJ_per_mol": {"ωB97M-V": 132.7, "PBE0-D3(BJ)": 143.2, "r²SCAN-D4": 120.6, "LC-ωPBE-D3(BJ)": 142.0, "CCSD(T)": 143.4, "ωB97M-V in C-PCM": 142.8}, "energy_without_thermal_terms_by_ωB97M-V_kJ_per_mol": 70.6, "centre": "Si2", "centre's_charge": 1.94, "centre's_neighbours": [{"atoms": "Si2–C5", "group": "CH₂(Si), which leaves", "length_ang": 2.077, "bond_order": 0.47, "charge": -1.12}, {"atoms": "Si2–O1", "group": "OH₂", "length_ang": 1.904, "bond_order": 0.4, "charge": -0.68, "hydrogen_bonds_accepted": 0, "angle_from_the_leaving_atom": 176}, {"atoms": "Si2–F3", "group": "F", "length_ang": 1.679, "bond_order": 0.52, "charge": -0.64, "hydrogen_bonds_accepted": 0, "angle_from_the_leaving_atom": 90}, {"atoms": "Si2–F4", "group": "F", "length_ang": 1.685, "bond_order": 0.52, "charge": -0.64, "hydrogen_bonds_accepted": 0, "angle_from_the_leaving_atom": 91}, {"atoms": "Si2–F7", "group": "F", "length_ang": 1.699, "bond_order": 0.51, "charge": -0.63, "hydrogen_bonds_accepted": 0, "angle_from_the_leaving_atom": 99}, {"atoms": "Si2–F8", "group": "F", "length_ang": 1.707, "bond_order": 0.5, "charge": -0.62, "hydrogen_bonds_accepted": 1, "angle_from_the_leaving_atom": 92}], "other_changing_bonds": [{"atoms": "C5–H21", "length_ang": 1.424, "bond_order": 0.36}, {"atoms": "O9–H21", "length_ang": 1.223, "bond_order": 0.42}, {"atoms": "O11–H25", "length_ang": 1.613, "bond_order": 0.15}]}, {"point": "the products' complex", "molecules": "SiHOF₄⁻ + SiCH₆ + H₃O⁺ + 2 H₂O", "free_energy_at_25_C_kJ_per_mol": {"ωB97M-V": -89.6, "PBE0-D3(BJ)": -76.6, "r²SCAN-D4": -92.9, "LC-ωPBE-D3(BJ)": -80.2, "CCSD(T)": -89.3, "ωB97M-V in C-PCM": -79.1}, "energy_without_thermal_terms_by_ωB97M-V_kJ_per_mol": -151.3, "centre": "Si2", "centre's_charge": 2.06, "centre's_neighbours": [{"atoms": "Si2–C5", "group": "CH₃(Si), which leaves", "length_ang": 4.124, "bond_order": 0, "charge": -0.88}, {"atoms": "Si2–O1", "group": "OH", "length_ang": 1.675, "bond_order": 0.67, "charge": -0.85, "hydrogen_bonds_accepted": 1}, {"atoms": "Si2–F3", "group": "F", "length_ang": 1.699, "bond_order": 0.5, "charge": -0.62, "hydrogen_bonds_accepted": 1}, {"atoms": "Si2–F4", "group": "F", "length_ang": 1.687, "bond_order": 0.53, "charge": -0.64, "hydrogen_bonds_accepted": 0}, {"atoms": "Si2–F7", "group": "F", "length_ang": 1.631, "bond_order": 0.6, "charge": -0.6, "hydrogen_bonds_accepted": 0}, {"atoms": "Si2–F8", "group": "F", "length_ang": 1.632, "bond_order": 0.6, "charge": -0.6, "hydrogen_bonds_accepted": 0}]}], "barrier": {"at_25_C_kJ_per_mol": {"ωB97M-V": 132.7, "PBE0-D3(BJ)": 143.2, "r²SCAN-D4": 120.6, "LC-ωPBE-D3(BJ)": 142.0, "CCSD(T)": 143.4, "ωB97M-V in C-PCM": 142.8}, "range_over_the_methods_kJ_per_mol": 22.8, "that_range_as_percent_of_ωB97M-V's_barrier": 17, "by_ωB97M-V_it_runs": "from the separate reactants to saddle 3", "its_parts_by_ωB97M-V_kJ_per_mol": {"energy_in_a_vacuum": 96.0, "the_continuum": -25.4, "zero_point_energy": 6.7, "thermal_enthalpy": 0.3, "minus_T_times_entropy": 55.2}, "the_same_rise_by_the_structures'_B3LYP-D4_kJ_per_mol": 166.8}, "rates": [{"celsius": 25, "barrier_by_ωB97M-V_kJ_per_mol": 132.7, "log10_of_the_rate_per_second_with_1_mol_per_L_of_etchant_with_its_parts_together": {"ωB97M-V": -10.5, "PBE0-D3(BJ)": -12.3, "r²SCAN-D4": -8.3, "LC-ωPBE-D3(BJ)": -12.1, "CCSD(T)": -12.3, "ωB97M-V in C-PCM": -12.2}}, {"celsius": 80, "barrier_by_ωB97M-V_kJ_per_mol": 143.1, "log10_of_the_rate_per_second_with_1_mol_per_L_of_etchant_with_its_parts_together": {"ωB97M-V": -8.3, "PBE0-D3(BJ)": -9.9, "r²SCAN-D4": -6.5, "LC-ωPBE-D3(BJ)": -9.7, "CCSD(T)": -9.9, "ωB97M-V in C-PCM": -9.8}}], "another_path": {"mechanism": "associative: the centre takes a new group, and the bond breaks afterwards", "points": ["the reactants' complex", {"point": "saddle 4", "what": "Between the two ends of its descents, Si2–F8 forms.", "unstable_mode_per_cm": "134i", "that_mode_mostly_changes": ["Si2–F8"], "free_energy_at_25_C_kJ_per_mol": {"ωB97M-V": 53.8, "PBE0-D3(BJ)": 56.4, "r²SCAN-D4": 47.3, "LC-ωPBE-D3(BJ)": 59.0, "CCSD(T)": 63.9, "ωB97M-V in C-PCM": 64.0}, "energy_without_thermal_terms_by_ωB97M-V_kJ_per_mol": -13.3, "centre": "Si2", "centre's_charge": 1.94, "centre's_neighbours": [{"atoms": "Si2–C5", "group": "CH₂(Si), which leaves", "length_ang": 1.833, "bond_order": 0.81, "charge": -1.14}, {"atoms": "Si2–O1", "group": "OH", "length_ang": 1.654, "bond_order": 0.72, "charge": -0.86, "hydrogen_bonds_accepted": 1, "angle_from_the_leaving_atom": 120}, {"atoms": "Si2–F3", "group": "F", "length_ang": 1.639, "bond_order": 0.59, "charge": -0.61, "hydrogen_bonds_accepted": 0, "angle_from_the_leaving_atom": 103}, {"atoms": "Si2–F4", "group": "F", "length_ang": 1.61, "bond_order": 0.64, "charge": -0.57, "hydrogen_bonds_accepted": 0, "angle_from_the_leaving_atom": 118}, {"atoms": "Si2–F8", "group": "F", "length_ang": 2.39, "bond_order": 0.15, "charge": -0.6, "hydrogen_bonds_accepted": 2, "angle_from_the_leaving_atom": 82}]}, {"point": "intermediate 3", "what": "an adduct", "molecules": "Si₂CH₆OF₃⁻ + HF + H₃O⁺ + 2 H₂O", "free_energy_at_25_C_kJ_per_mol": {"ωB97M-V": 27.7, "PBE0-D3(BJ)": 30.4, "r²SCAN-D4": 21.4, "LC-ωPBE-D3(BJ)": 31.1, "CCSD(T)": 35.1, "ωB97M-V in C-PCM": 40.1}, "energy_without_thermal_terms_by_ωB97M-V_kJ_per_mol": -43.1, "centre": "Si2", "centre's_charge": 1.91, "centre's_neighbours": [{"atoms": "Si2–C5", "group": "CH₂(Si), which leaves", "length_ang": 1.861, "bond_order": 0.76, "charge": -1.13}, {"atoms": "Si2–O1", "group": "OH", "length_ang": 1.696, "bond_order": 0.65, "charge": -0.84, "hydrogen_bonds_accepted": 1, "angle_from_the_leaving_atom": 122}, {"atoms": "Si2–F3", "group": "F", "length_ang": 1.642, "bond_order": 0.61, "charge": -0.59, "hydrogen_bonds_accepted": 0, "angle_from_the_leaving_atom": 120}, {"atoms": "Si2–F4", "group": "F", "length_ang": 1.708, "bond_order": 0.51, "charge": -0.65, "hydrogen_bonds_accepted": 0, "angle_from_the_leaving_atom": 94}, {"atoms": "Si2–F7", "group": "F", "length_ang": 1.776, "bond_order": 0.42, "charge": -0.6, "hydrogen_bonds_accepted": 2, "angle_from_the_leaving_atom": 92}]}, {"point": "saddle 5", "what": "Between the two ends of its descents, Si2–C5 breaks, H18 moves from F7 to C5 and H21 moves from O9 to F7.", "unstable_mode_per_cm": "935i", "that_mode_mostly_changes": ["F7–H18", "C5–H18"], "free_energy_at_25_C_kJ_per_mol": {"ωB97M-V": 145.8, "PBE0-D3(BJ)": 144.7, "r²SCAN-D4": 127.5, "LC-ωPBE-D3(BJ)": 148.2, "CCSD(T)": 158.7, "ωB97M-V in C-PCM": 157.2}, "energy_without_thermal_terms_by_ωB97M-V_kJ_per_mol": 79.0, "centre": "Si2", "centre's_charge": 1.98, "centre's_neighbours": [{"atoms": "Si2–C5", "group": "CH₃(Si), which leaves", "length_ang": 1.982, "bond_order": 0.52, "charge": -1.11}, {"atoms": "Si2–O1", "group": "OH", "length_ang": 1.672, "bond_order": 0.72, "charge": -0.86, "hydrogen_bonds_accepted": 1, "angle_from_the_leaving_atom": 134}, {"atoms": "Si2–F3", "group": "F", "length_ang": 1.704, "bond_order": 0.49, "charge": -0.62, "hydrogen_bonds_accepted": 1, "angle_from_the_leaving_atom": 89}, {"atoms": "Si2–F4", "group": "F", "length_ang": 1.632, "bond_order": 0.61, "charge": -0.59, "hydrogen_bonds_accepted": 0, "angle_from_the_leaving_atom": 109}, {"atoms": "Si2–F8", "group": "F", "length_ang": 1.691, "bond_order": 0.52, "charge": -0.64, "hydrogen_bonds_accepted": 0, "angle_from_the_leaving_atom": 89}], "other_changing_bonds": [{"atoms": "C5–H18", "length_ang": 1.329, "bond_order": 0.46}, {"atoms": "F7–H18", "length_ang": 1.248, "bond_order": 0.3}, {"atoms": "F7–H21", "length_ang": 1.49, "bond_order": 0.17}, {"atoms": "O9–H21", "length_ang": 1.021, "bond_order": 0.66}]}, "the products' complex"], "barrier_at_25_C_kJ_per_mol": {"ωB97M-V": 145.8, "PBE0-D3(BJ)": 144.7, "r²SCAN-D4": 127.5, "LC-ωPBE-D3(BJ)": 148.2, "CCSD(T)": 158.7, "ωB97M-V in C-PCM": 157.2}}, "a_third_path": {"mechanism": "associative: the centre takes a new group, and the bond breaks afterwards", "points": ["the reactants' complex", "saddle 1", "intermediate 1", {"point": "saddle 6", "what": "Between the two ends of its descents, Si2–C5 breaks, H12 moves from O1 to F7, H21 moves from O9 to O11 and H25 moves from O11 to C5.", "unstable_mode_per_cm": "1205i", "that_mode_mostly_changes": ["O11–H25", "C5–H25"], "free_energy_at_25_C_kJ_per_mol": {"ωB97M-V": 148.2, "PBE0-D3(BJ)": 147.5, "r²SCAN-D4": 132.4, "LC-ωPBE-D3(BJ)": 149.5, "CCSD(T)": 157.3, "ωB97M-V in C-PCM": 152.8}, "energy_without_thermal_terms_by_ωB97M-V_kJ_per_mol": 97.3, "centre": "Si2", "centre's_charge": 1.98, "centre's_neighbours": [{"atoms": "Si2–C5", "group": "CH₃(Si), which leaves", "length_ang": 2.008, "bond_order": 0.48, "charge": -1.1}, {"atoms": "Si2–O1", "group": "OH", "length_ang": 1.668, "bond_order": 0.7, "charge": -0.83, "hydrogen_bonds_accepted": 1, "angle_from_the_leaving_atom": 129}, {"atoms": "Si2–F3", "group": "F", "length_ang": 1.679, "bond_order": 0.53, "charge": -0.63, "hydrogen_bonds_accepted": 0, "angle_from_the_leaving_atom": 88}, {"atoms": "Si2–F4", "group": "F", "length_ang": 1.635, "bond_order": 0.61, "charge": -0.59, "hydrogen_bonds_accepted": 0, "angle_from_the_leaving_atom": 114}, {"atoms": "Si2–F8", "group": "F", "length_ang": 1.679, "bond_order": 0.52, "charge": -0.64, "hydrogen_bonds_accepted": 0, "angle_from_the_leaving_atom": 87}], "other_changing_bonds": [{"atoms": "O1–H12", "length_ang": 1.395, "bond_order": 0.26}, {"atoms": "C5–H25", "length_ang": 1.342, "bond_order": 0.44}, {"atoms": "F7–H12", "length_ang": 1.018, "bond_order": 0.55}, {"atoms": "O11–H25", "length_ang": 1.307, "bond_order": 0.33}], "other_imaginary_modes_counted_as_real_per_cm": ["64i"]}, "the products' complex"], "barrier_at_25_C_kJ_per_mol": {"ωB97M-V": 148.2, "PBE0-D3(BJ)": 147.5, "r²SCAN-D4": 132.4, "LC-ωPBE-D3(BJ)": 149.5, "CCSD(T)": 157.3, "ωB97M-V in C-PCM": 152.8}}, "net_reaction": {"about": "That bond's reaction with the neutral reagent, between separate molecules in the continuum with no explicit water, each at 1 mol/L but for water, which is pure. Against eight measured equilibria, ωB97M-V's net reactions are 28 kJ/mol (109%) too favourable for the four in which HF replaces a borate's OH, and 6 (47%) off on average for the rest. Against the NBS tables (Wagman et al., J. Phys. Chem. Ref. Data 11, Suppl. 2, 1982), ωB97M-V in SMD hydrates a lone HF 14 kJ/mol (43%) too weakly, and a water 4 kJ/mol (16%) too strongly, which by itself makes the side with HF too high.", "smiles": "F + O[Si](F)(F)C[SiH3] >> C[SiH3] + O[Si](F)(F)F", "free_energy_at_25_C_kJ_per_mol": {"ωB97M-V": -108.7, "PBE0-D3(BJ)": -102.5, "r²SCAN-D4": -116.5, "LC-ωPBE-D3(BJ)": -100.4, "CCSD(T)": -113.0, "ωB97M-V in C-PCM": -112.9}, "energy_without_thermal_terms_by_ωB97M-V_kJ_per_mol": -102.4}, "starts_in_the_search": 8066, "doubts": ["Some of these results are doubtful; see the notes after them."], "series": ["Si–CH₂SiH₃, with OH or F on the centre, in which what changes is the number of F groups on the centre", "Si(OH)F₂–CH₂SiH₃ with each etchant"], "structures_ang": {"the separate cluster": ["O -2.133 -0.373 -1.530", "Si -1.218 0.187 -0.316", "F -1.182 1.797 -0.374", "F -1.950 -0.107 1.090", "C 0.461 -0.518 -0.341", "Si 1.703 0.136 0.915", "H -3.053 -0.086 -1.651", "H 0.880 -0.361 -1.351", "H 0.367 -1.610 -0.201", "H 1.187 -0.039 2.296", "H 1.958 1.580 0.682", "H 2.980 -0.606 0.781"], "the reactants' complex": ["O -0.195 1.232 0.601", "Si -0.536 0.034 1.626", "F 0.778 -0.899 1.807", "F -0.747 0.617 3.112", "C -1.974 -0.944 1.086", "Si -3.555 0.001 0.691", "F 3.364 1.657 -0.961", "F 2.003 2.525 0.657", "O 2.121 -2.199 -0.403", "O 2.127 -0.218 -2.054", "O -0.280 0.653 -2.119", "H 0.654 1.766 0.651", "H -1.680 -1.504 0.181", "H -2.199 -1.690 1.869", "H -3.340 0.894 -0.475", "H -3.971 0.826 1.853", "H -4.640 -0.958 0.369", "H 2.656 0.545 -1.624", "H 2.680 2.112 -0.129", "H 3.011 -2.530 -0.199", "H 1.766 -1.878 0.445", "H 2.148 -1.009 -1.405", "H 1.148 0.096 -2.122", "H -0.940 -0.040 -2.281", "H -0.399 0.910 -1.177"], "saddle 1": ["O -1.530 0.057 0.054", "Si -0.391 -1.007 -0.466", "F -1.341 -1.716 -1.625", "F 0.666 -0.382 -1.536", "C 0.130 -2.501 0.482", "Si 1.728 -3.296 -0.096", "F 0.902 0.028 0.879", "F -0.108 3.360 -1.258", "O -1.273 1.701 2.157", "O -2.093 2.091 -1.607", "O 1.588 2.209 0.340", "H -1.362 0.611 0.863", "H -0.667 -3.258 0.390", "H 0.246 -2.258 1.549", "H 2.881 -2.378 0.085", "H 1.996 -4.536 0.678", "H 1.645 -3.659 -1.535", "H 1.248 1.122 0.588", "H -0.984 2.800 -1.436", "H -0.496 1.503 2.704", "H -2.027 1.629 2.763", "H -2.155 1.778 -2.524", "H -1.985 1.276 -1.043", "H 0.938 2.644 -0.284", "H 2.445 2.180 -0.121"], "intermediate 1": ["O -0.073 -0.491 -0.507", "Si -1.180 -0.320 1.037", "F -1.338 1.275 0.667", "F -2.186 -1.302 0.203", "C 0.210 -0.928 2.098", "Si 0.306 -2.795 2.262", "F -0.512 2.582 -3.179", "F -2.301 -0.180 2.280", "O -1.156 -0.063 -2.847", "O 2.219 0.917 -0.574", "O 0.336 2.879 -0.945", "H 0.801 -0.014 -0.510", "H 1.183 -0.590 1.707", "H 0.090 -0.519 3.114", "H 1.419 -3.174 3.171", "H -0.958 -3.341 2.821", "H 0.544 -3.434 0.943", "H -1.005 0.885 -3.055", "H -0.506 -0.331 -1.409", "H 1.115 2.281 -0.842", "H -2.120 -0.168 -2.818", "H 2.843 0.686 -1.281", "H 2.744 0.930 0.243", "H -0.142 2.727 -2.229", "H -0.332 2.488 -0.349"], "saddle 2": ["O 0.147 -0.267 -0.352", "Si -1.088 -0.026 1.040", "F -0.123 1.274 1.492", "F -2.085 -1.030 0.139", "C -0.386 -1.315 2.228", "Si 1.098 -2.295 1.678", "F -1.844 1.402 -0.316", "F -2.371 0.519 1.972", "O -0.600 -1.040 -2.746", "O 1.926 1.687 -0.916", "O -0.365 3.037 -1.127", "H 0.842 0.425 -0.501", "H -0.120 -0.814 3.175", "H -1.185 -2.036 2.476", "H 1.522 -3.262 2.734", "H 0.824 -3.099 0.457", "H 2.277 -1.430 1.404", "H -1.498 -0.737 -2.958", "H -0.183 -0.581 -1.249", "H -0.571 3.254 -2.052", "H -0.646 -2.008 -2.815", "H 2.473 1.535 -1.703", "H 2.539 1.978 -0.221", "H -1.131 2.197 -0.718", "H 0.548 2.631 -1.121"], "intermediate 2": ["O 2.061 0.441 1.030", "Si 0.145 1.189 0.925", "F 0.982 2.662 0.964", "F 0.200 1.082 2.612", "C -1.608 1.900 0.786", "Si -3.022 0.695 0.720", "F 0.419 1.138 -0.809", "F -0.236 -0.488 0.850", "O -0.880 -2.313 -1.042", "O 2.944 -1.585 -0.660", "O 0.932 -0.949 -2.169", "H 2.334 -0.290 0.424", "H -1.673 2.537 -0.114", "H -1.784 2.567 1.648", "H -2.958 -0.187 -0.478", "H -4.340 1.395 0.653", "H -3.076 -0.184 1.921", "H -0.823 -1.733 -0.250", "H 2.714 1.149 0.908", "H 0.172 -1.575 -1.839", "H -1.771 -2.169 -1.398", "H 2.923 -2.480 -0.282", "H 3.851 -1.459 -0.986", "H 0.725 -0.070 -1.720", "H 1.768 -1.270 -1.693"], "saddle 3": ["O 1.899 -1.970 0.322", "Si 0.773 -0.602 -0.374", "F 2.118 0.396 -0.246", "F 1.232 -1.078 -1.923", "C -0.336 0.982 -1.131", "Si -1.652 1.658 -2.318", "F -0.432 -1.799 -0.396", "F 0.343 -0.211 1.231", "O -2.462 -0.201 -0.119", "O 3.649 -1.351 2.155", "O -2.030 0.645 2.307", "H 1.430 -2.759 0.637", "H 0.442 1.012 -1.912", "H -0.126 1.811 -0.436", "H -2.810 2.225 -1.586", "H -2.129 0.584 -3.224", "H -1.051 2.738 -3.140", "H -2.262 -1.155 -0.054", "H 2.570 -1.707 1.034", "H -1.078 0.479 2.146", "H -1.437 0.238 -0.618", "H 4.511 -1.145 1.759", "H 3.402 -0.546 2.638", "H -2.109 1.606 2.416", "H -2.455 0.150 0.832"], "the products' complex": ["O -1.283 1.019 0.851", "Si -1.055 2.542 0.193", "F 0.544 2.516 0.764", "F -2.643 2.574 -0.375", "C 0.839 -0.575 -1.731", "Si -0.927 -1.065 -2.094", "F -0.496 2.756 -1.324", "F -1.328 3.894 1.065", "O 2.513 0.726 1.361", "O 0.298 -2.959 1.119", "O 0.397 -0.549 2.030", "H -2.173 0.651 0.740", "H 1.455 -1.468 -1.539", "H 1.272 -0.031 -2.585", "H -1.786 0.121 -2.343", "H -0.997 -1.937 -3.298", "H -1.521 -1.824 -0.960", "H 1.306 -0.141 1.780", "H -0.467 -3.085 0.532", "H 0.888 0.073 -0.845", "H 2.961 0.348 0.587", "H 0.342 -1.498 1.653", "H 0.172 -3.603 1.836", "H -0.298 0.036 1.567", "H 1.990 1.479 1.014"], "saddle 4": ["O -1.214 0.804 -0.637", "Si -1.302 1.188 0.969", "F -2.894 1.568 1.072", "F -0.696 2.643 1.295", "C -1.106 -0.123 2.236", "Si -1.696 -1.839 1.736", "F 2.038 2.319 -0.772", "F 1.049 0.845 0.710", "O 0.384 -0.733 -2.058", "O 1.814 1.073 -3.143", "O 1.879 -1.494 -0.144", "H -2.020 0.970 -1.155", "H -0.061 -0.199 2.566", "H -1.713 0.186 3.105", "H -1.645 -2.746 2.910", "H -3.094 -1.787 1.237", "H -0.837 -2.403 0.665", "H 2.002 1.606 -2.334", "H 1.583 1.656 -0.091", "H -0.262 -0.174 -1.524", "H 0.996 -1.165 -1.345", "H 0.976 -0.051 -2.564", "H 2.678 0.759 -3.457", "H 1.510 -2.232 0.368", "H 1.631 -0.672 0.353"], "intermediate 3": ["O -0.870 0.215 1.232", "Si -0.239 -1.334 0.950", "F -1.295 -2.503 0.485", "F -0.504 -1.738 2.588", "C 1.588 -1.685 1.008", "Si 2.626 -0.245 1.603", "F -0.152 -0.859 -0.759", "F -2.982 1.777 -1.770", "O -0.898 2.247 -0.278", "O 0.963 1.416 -1.815", "O -2.311 -0.461 -2.279", "H -1.109 0.389 2.155", "H 1.964 -1.975 0.014", "H 1.777 -2.521 1.703", "H 4.060 -0.630 1.698", "H 2.187 0.211 2.949", "H 2.529 0.912 0.675", "H -1.524 -0.663 -1.716", "H -1.730 2.178 -0.827", "H -0.115 2.044 -0.919", "H -0.910 1.436 0.369", "H 0.804 0.488 -1.541", "H 1.854 1.628 -1.493", "H -2.727 0.788 -1.997", "H -2.987 -1.115 -2.036"], "saddle 5": ["O -0.271 -2.201 0.948", "Si 1.088 -1.527 0.246", "F 1.023 -0.303 1.430", "F 2.529 -2.043 0.809", "C 1.389 -0.127 -1.125", "Si 0.964 1.227 -2.423", "F -1.172 -0.297 -1.298", "F 1.080 -2.690 -0.981", "O -2.191 0.991 0.595", "O -2.273 -0.934 2.256", "O -0.087 2.210 1.428", "H -0.619 -2.976 0.482", "H 1.967 0.544 -0.470", "H 2.062 -0.721 -1.764", "H 2.270 1.803 -2.816", "H 0.120 2.270 -1.806", "H 0.308 0.624 -3.601", "H 0.067 -0.251 -1.162", "H -1.405 1.571 0.908", "H -2.294 0.259 1.320", "H -1.836 0.491 -0.221", "H -2.004 -0.683 3.154", "H -1.508 -1.440 1.877", "H 0.316 2.794 0.766", "H 0.476 1.408 1.446"], "saddle 6": ["O -1.211 -1.016 0.664", "Si 0.120 -1.476 -0.231", "F 0.924 -2.032 1.134", "F 0.079 -2.980 -0.870", "C 1.777 -0.433 -0.680", "Si 2.371 0.931 -1.883", "F -3.190 0.148 -0.074", "F -0.570 -0.825 -1.616", "O -1.740 2.412 -0.598", "O -1.291 -1.315 3.307", "O 0.504 1.578 0.431", "H -2.361 -0.363 0.224", "H 1.834 -1.247 -1.433", "H 2.565 -0.629 0.058", "H 3.090 1.968 -1.110", "H 1.213 1.526 -2.587", "H 3.294 0.322 -2.869", "H -1.640 2.545 -1.554", "H 0.367 1.446 1.384", "H -2.374 1.668 -0.506", "H -0.379 1.890 0.038", "H -2.204 -1.277 3.635", "H -0.955 -2.173 3.612", "H -1.206 -1.167 1.652", "H 0.983 0.499 -0.130"]}, "notes_on_the_results": {"doubts": ["The structures' own method gives a barrier 34 kJ/mol higher, so ωB97M-V's own saddle may lie elsewhere."]}, "run_times": ["search by a learned potential (OrbMol-v2) plus a model of solvation (25 atoms): 1,132 s on 32 vCPUs (Intel Xeon).", "convergence of saddles, with the descents to their ends, by B3LYP-D4 in C-PCM water, in PySCF, 6 runs (25 atoms): 489 to 959 s each on 8 vCPUs (AMD EPYC, Intel Xeon).", "relaxation of the lowest candidates by B3LYP-D4 in C-PCM water, in PySCF, 7 runs (25 atoms): 202 to 500 s each on 8 vCPUs (AMD EPYC, Intel Xeon).", "vibrations by B3LYP-D4 in C-PCM water, in PySCF, 11 runs (25 atoms): 565 to 887 s each on 16 vCPUs (AMD EPYC, Intel Xeon).", "def2-TZVPD single points in PySCF, in four functionals in SMD water, and in ωB97M-V also in C-PCM and a vacuum, 17 runs (2 to 25 atoms): 11 to 1,106 s each on 4 vCPUs (AMD EPYC, Intel Xeon).", "search by a learned potential (OrbMol-v2) plus a model of solvation, 2 runs (12 to 13 atoms): 79 to 159 s each on 16 vCPUs (AMD EPYC).", "relaxation of the lowest candidates by B3LYP-D4 in C-PCM water, in PySCF, 5 runs (2 to 13 atoms): 12 to 158 s each on 4 vCPUs (AMD EPYC, Intel Xeon).", "vibrations by B3LYP-D4 in C-PCM water, in PySCF, 5 runs (2 to 13 atoms): 7 to 220 s each on 4 vCPUs (AMD EPYC, Intel Xeon).", "search by a learned potential (OrbMol-v2) plus a model of solvation, 3 runs (2 to 8 atoms): 11 to 93 s each on 4 vCPUs (AMD EPYC, Intel Xeon)."]}